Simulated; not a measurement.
{"formula": "Mo3Fe2N", "space_group": "P4_132", "property": "orbital make-up of the electronic states", "method": {"name": "r²SCAN, with Löwdin's projections of the states", "program": "our DFT code", "known_error": "In our tests on 61 crystals, our DFT code and VASP agreed within 0.05 eV on a centre and 1 point on a share nine times in ten, but another choice of orbitals often changes a share by 10 to 60% of itself, and typically moves a centre by 0.1 eV, or by 0.3 for an early metal's d and 0.7 for a metal's p."}, "notes": ["Our DFT code projects the states on free atoms' orbitals, made orthogonal by Löwdin's method, and our own script averages over energy, so counts and shares are approximate.", "A shell's centre is the mean energy of the middle 80% of its filled states, over all its element's atoms, and its marks are the means around their 10% and 90% points. Its count includes its share of the bonds, so a formally empty shell has one too.", "What a shell has below the lowest energy that is counted, as in the 2s bands of N, O and F, is left out, so its count can be short.", "Energies are from the Fermi level, and states are counted down to −12 eV. A shell may have gaps between its marks, so its centre is a mean and needn't be a level. Weight in a distant band can pull a mark far out, and the centre too.", "Densities of states are of both spins, and are converged to about 5%, except beside narrow peaks and in dips. Those at the Fermi level are averaged over about 0.1 eV, so beside a steep edge they take in its tail.", "The rest of the states lies in shells that aren't named, such as most elements' outer s, or in no orbital, as between the atoms. Most metals' empty p shells aren't projected on, so their neighbours' counts and shares take in part of that weight.", "The remaining notes are on the crystal's structure and ground state.", "r²SCAN can give a metal moments that are too large, or that the real one lacks, and can choose the wrong order.", "r²SCAN puts the magnetic metals Cr, Fe and Co too low in energy beside many of their compounds, so this crystal's energy above the hull may be too high."], "structure": {"cell": {"a": 6.699}, "sites": [["Mo", "12d", 0.125, 0.2031, 0.4531], ["Fe", "8c", 0.0694, 0.0694, 0.0694], ["N", "4a", 0.375, 0.375, 0.375]], "relaxed_in": "r²SCAN", "starting_structure": "a calculated one from the Alexandria database"}, "values": {"filled_shells": {"Mo 4d": {"electrons_per_atom": 5.1, "centre_eV": -3.0, "lower_mark_eV": -6.3, "upper_mark_eV": -0.7}, "Fe 3d": {"electrons_per_atom": 6.6, "centre_eV": -2.76, "lower_mark_eV": -4.5, "upper_mark_eV": -0.7}, "N 2p": {"electrons_per_atom": 4.0, "centre_eV": -6.52, "lower_mark_eV": -8.0, "upper_mark_eV": -3.4}}, "states_at_the_fermi_level_per_eV_per_atom": 0.68, "mean_states_per_eV_per_atom_in_ranges_from_the_fermi_level": {"−1.5 to 0 eV": 0.82, "−0.3 to 0 eV": 0.8, "0 to 0.3 eV": 0.57, "0 to 1.5 eV": 0.81}, "shares_at_the_fermi_level_percent": {"Fe 3d": 48, "Mo 4d": 44, "N 2p": 2, "the rest": 6}, "states_at_the_fermi_level_per_eV_per_atom_of_its_element": {"Mo 4d": 0.6, "Fe 3d": 0.97, "N 2p": 0.081}}, "ground_state": {"method": "r²SCAN", "program": "our DFT code", "energy_above_hull_meV_per_atom": 53, "magnetic_order": "ferromagnetic"}, "notes_on_the_results": {"notes": ["Within 1.5 eV of the Fermi level the density of states, per eV and atom and averaged over about 0.1 eV, is highest (1.10) at the lower end of that range. Within 1.5 eV of the Fermi level it is lowest (0.56) at +0.10 eV."]}, "run_times": {"this_property": ["Our DFT code, r²SCAN single point with density of states (24 atoms, 6×6×6 k-mesh, 10×10×10 k-mesh for the density of states, spin-polarised): 5.2 min on 16 vCPUs (Intel Xeon)."]}}